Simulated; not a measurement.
{"property": "adsorption energy", "adsorbate": "HfCp(NMe2)3", "adsorbate_name": "(cyclopentadienyl)tris(dimethylamido)hafnium", "adsorbate_formula": "C11H23HfN3", "surface": "bare NiAl(110)", "series": ["Adsorption of compounds of Hf on bare NiAl(110), changing the ligands", "Adsorption of HfCp(NMe2)3 on bare silicides and aluminides, changing the compound"], "definition": "The energy of the slab with one adsorbate, less those of the relaxed clean slab and the free adsorbate, so that a negative one means binding. It has no zero-point, thermal or spin–orbit term.", "method": "Plane-wave PAW DFT, with a dipole correction and Gaussian smearing of 0.2 eV, extrapolated to none. r²SCAN+rVV10 relaxed the slabs at a cutoff of 570 eV with a shifted 2×2 mesh, and their energies are single points with a Γ-centred 3×3 mesh. rev-vdW-DF2 and vdW-DF2 each relaxed the lowest structure and its references again, with no search of its own (so a looser form may be lower in it) and with the slab scaled to its own lattice, at 510 eV (570 for vdW-DF2). The free adsorbate is in a box, at Γ with 0.01 eV of smearing, relaxed from a conformer that the learned potential OrbMol chose. The DFT code's cutoffs are the middle of a smooth edge, and its single points have its search for lower electronic states. The slab's runs have no spin.", "slab": "The slab was cut from the bulk crystal, with 4 atomic layers. The lowest 2 are held at the bulk's places. Its cell has 32 Ni and 32 Al, and one adsorbate on one side, which is 1.08 per nm².", "search": "The learned potential PET-MAD with D3 and another learned potential proposed poses from 240 starts and 48 further moves. DFT took a few steps in 15 trials, and went on to relax 6. The search was for the whole molecule, and didn't look for its reactions, whose products may lie much lower. One of DFT's starts was a structure from a separate study on the same slab. A further search with PET-MAD, from 80 more starts, let the molecule's ligands slip on its metal, and DFT's trials include its best whole poses. Starts were put in contact, so a barrier may lie between the gas and a structure here.", "known_errors": "Against 16 measured energies of NH₃ and small organic molecules on Cu, Ag, Au and Pt, r²SCAN+rVV10 failed our check. It missed them by 0.22 eV on average (31% of their mean), always binding too strongly, and changes between like cases by 0.22 eV (42%). The other methods' errors in the energies were 11% in rev-vdW-DF2, 34% in vdW-DF2 and 55% in RPBE (4 cases). None of those adsorbates had Hf. Against the RPA on its own structures, on Cu, Ru, Mo and TiN, r²SCAN+rVV10 bound molecules more strongly by 0.42 eV on average (44%, in 38 cases), and atoms and radicals by 0.45 eV (12%, in 17). rev-vdW-DF2 did so by 21% and 13%. In 70 random cases, two searches that were at least as thorough as this one differed by over 0.05 eV in five (by up to 1.2 eV, or about 50%), and in a sixth only one of them found a minimum with the molecule whole. So a lower structure is missed in a few per cent or more. In 25 cases, 1.3 to 2 times the area moved the energy by 0.02 eV on average (1%), and 0.19 at most. On ten metallic faces two more held layers moved CO's and O's energies by 0.06 eV on average (2%), and by 0.13 at most.", "adsorption_energy_eV": {"r²SCAN+rVV10": -1.46, "rev-vdW-DF2": -1.27, "vdW-DF2": -0.43}, "agreement": "The 3 functionals agree on the sign. They span 1.03 eV, or 71% of r²SCAN+rVV10's value.", "log10_of_the_desorption_rate_per_s": {"about": "Only an estimate, which takes the binding energy for the barrier. Its prefactor of 1e16 per second is assumed, and could be off by two or three powers of ten. Each 0.1 eV of error in the energy is about another, and r²SCAN+rVV10 mostly binds too strongly, so the true rate is probably higher, and may lie outside the range. A reaction may come first.", "150 °C": {"r²SCAN+rVV10": -1, "range_over_the_functionals": [-1, 11]}, "300 °C": {"r²SCAN+rVV10": 3, "range_over_the_functionals": [3, 12]}}, "in_r²SCAN+rVV10": {"geometry": {"about": "A bond here is a distance within 0.4 Å of the sum of two covalent radii, or 0.3 Å with H.", "binding": "Its Hf is bonded to 1 Ni of the surface; 2 of its N are each bonded to 1 Al of the surface.", "bonds_to_the_surface": {"adsorbate Hf (which had bonds to 5 C and 3 N) to surface Ni": {"ang": [3.03], "bond_index_ICOBI": [0.23]}, "adsorbate N (which had bonds to 2 C and 1 Hf) to surface Al": {"ang": [2.0, 2.01], "bond_index_ICOBI": [0.51, 0.5]}}, "height_of_its_lowest_N_over_the_outermost_Al_and_Ni_ang": 2.42, "its_most_changed_bonds_free_and_adsorbed_ang": {"Hf–N": [[2.042, 2.395], [2.036, 2.376], [2.047, 2.067]], "Hf–C": [[2.537, 2.602], [2.535, 2.472], [2.554, 2.614], [2.559, 2.535]], "C–N": [[1.445, 1.476], [1.447, 1.475], [1.447, 1.474], [1.457, 1.473]]}, "largest_move_in_the_slab_but_for_H_ang": {"Al": 0.37}, "shortest_distance_to_its_periodic_images_ang": 2.54}, "parts_of_the_energy_eV": {"straining_the_slab": 0.55, "straining_the_adsorbate": 3.4, "between_its_periodic_images_without_the_slab": -0.14, "joining_the_two_in_those_shapes": -5.27}, "rVV10's_term_within_the_whole_eV": -1.12, "bader_charges_e": {"net_on_the_adsorbate's_atoms": -0.5, "at_its_closest_bonds_before_and_after": {"adsorbate Hf (which had bonds to 5 C and 3 N)": [2.35, 2.25], "surface Ni": [-1.8, -1.94], "adsorbate N (which had bonds to 2 C and 1 Hf)": [-1.25, -1.42], "surface Al": [1.51, 1.88]}}, "dipole_of_the_free_adsorbate_debye": 0.21, "work_function_clean_and_covered_eV": [4.87, 3.31], "d_band_centre_of_the_clean_site_from_the_fermi_level_eV": {"Ni": -1.65}, "other_relaxed_structures": [{"binding": "1 of its N is bonded to 1 Al of the surface.", "closest_bonds": ["adsorbate N (which had bonds to 2 C and 1 Hf) to surface Al, 2.08 Å"], "energy_from_the_same_zero_eV": -1.23}], "structure": {"about": "In Å, from the slab's nearest atom, with z along the outward normal.", "cell_ang": [[11.43, 0.0, 0.0], [-5.715, 8.082, 0.0], [0.0, 0.0, 30.0]], "adsorbate": ["Hf 0.56 -2.05 2.48", "C 3.15 -2.20 2.84", "C 2.69 -0.96 3.32", "C 1.83 -1.19 4.42", "C 1.77 -2.60 4.62", "C 2.59 -3.20 3.65", "H 3.83 -2.34 2.01", "H 2.98 0.00 2.93", "H 1.32 -0.44 5.00", "H 1.21 -3.12 5.38", "H 2.79 -4.25 3.56", "C -1.27 0.65 2.52", "N 0.04 0.23 1.99", "C 0.95 1.30 2.43", "H -1.26 0.62 3.62", "H -1.49 1.67 2.19", "H -2.07 0.01 2.16", "H 1.92 1.25 1.93", "H 0.53 2.28 2.16", "H 1.09 1.28 3.51", "C -1.19 -1.87 5.21", "N -1.05 -2.01 3.78", "C -2.40 -2.08 3.24", "H -0.24 -1.71 5.72", "H -1.84 -1.02 5.46", "H -1.67 -2.76 5.65", "H -2.98 -1.19 3.53", "H -2.42 -2.13 2.15", "H -2.94 -2.95 3.63", "C 0.98 -5.38 2.43", "N 0.05 -4.32 2.01", "C -1.25 -4.77 2.55", "H 0.63 -6.36 2.07", "H 1.97 -5.24 2.03", "H 1.03 -5.43 3.53", "H -2.08 -4.18 2.16", "H -1.25 -4.71 3.64", "H -1.44 -5.81 2.24"], "nearest_atoms_of_the_slab": ["Al 0.00 0.00 0.00", "Al 0.00 -4.11 0.01", "Ni 4.30 -2.06 -0.57", "Ni 1.45 1.99 -0.61", "Al -2.87 -0.06 -0.43", "Al -2.86 -4.06 -0.44", "Ni 1.44 -6.11 -0.61", "Ni -1.46 1.99 -0.60", "Ni -1.37 -2.06 -0.50", "Al 2.86 -0.06 -0.43", "Al 2.85 -4.06 -0.43", "Ni -1.45 -6.11 -0.60", "Ni 1.34 -2.06 -0.45", "Al -0.01 -8.12 -0.40", "Al -0.01 3.99 -0.40", "Ni -4.30 -2.06 -0.56"]}}, "as_the_other_functionals_relaxed_it": {"rev-vdW-DF2": {"lattice_longer_by_percent": 0.8, "bond_from_its_Hf_to_Ni_ang": 3.02}, "vdW-DF2": {"lattice_longer_by_percent": 2.8, "binding": "2 of its N are each bonded to 1 Al of the surface; its Hf is bonded to 1 Ni of the surface.", "bond_from_its_N_to_Al_ang": 2.02}}, "orbital_levels_from_the_vacuum_eV": {"about": "An empty level within 1.2 eV of the vacuum is left out.", "r²SCAN+rVV10": {"free_adsorbate": {"highest_filled": -4.55}}}, "runs_below": "They are those on the slab with its adsorbate, and any that ran out of memory. The references' had like inputs, and are left out with their warnings. The first steps were stopped after six on purpose, which the DFT code can call a failure.", "run_times": ["run in the DFT code that needed more memory: 83 s on 8 vCPUs (AMD EPYC).", "relaxations with a learned potential, and not DFT (102 atoms): 40 s on one shared H100.", "search for poses with the learned potential PET-MAD-S 1.6.0 and D3, 2 runs (102 atoms): 1,140 to 1,472 s each on 16 vCPUs (AMD EPYC).", "r²SCAN+rVV10 first steps from several poses in the DFT code, 4 runs (102 atoms): 717 to 1,506 s each on 8 vCPUs (AMD EPYC, Intel Xeon).", "r²SCAN+rVV10 relaxation, 7 runs (102 atoms): 73 to 1,525 s each on 8 vCPUs (AMD EPYC, Intel Xeon).", "r²SCAN+rVV10 single point, 2 runs (102 atoms): 458 to 691 s each on 8 vCPUs (AMD EPYC).", "rev-vdW-DF2 relaxation (102 atoms): 328 s on 8 vCPUs (AMD EPYC).", "rev-vdW-DF2 single point (102 atoms): 82 s on 8 vCPUs (AMD EPYC).", "vdW-DF2 relaxation (102 atoms): 505 s on 8 vCPUs (AMD EPYC).", "vdW-DF2 single point (102 atoms): 84 s on 8 vCPUs (AMD EPYC)."]}